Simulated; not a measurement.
{"formula": "CaEuAu2Sb2", "space_group": "P3m1", "property": "relaxed structure and formation energy", "method": {"name": "r²SCAN+rVV10", "program": "dft"}, "notes": ["The values with spin–orbit coupling rest on a further run, with no atom moved and the spins started along c. All the others leave it out.", "The hull is built from a list of measured and predicted phases of these elements, in the same method. Most of those were relaxed by a learned potential and then loosely by DFT, which in a few left the potential's cell as it was.", "In our tests the cohesive energies of 22 transition metals missed by 0.4 eV per atom on average, and a compound carries its elements' errors in proportion.", "The states at the Fermi level are averaged over about 0.1 eV.", "A label such as Au1 counts that element's sites, in the structure's order.", "Our list of phases has no other structure of this formula, so none was compared.", "r²SCAN can make the volume of a compound of divalent Eu 5% too small."], "caution": "Some of these results are doubtful; see the notes after them.", "values": {"formation_energy_eV_per_atom": -0.949, "energy_above_hull_meV_per_atom": 1, "cohesive_energy_eV_per_atom": 3.92, "band_gap_eV": 0.0, "states_at_fermi_level_per_eV_per_atom": 0.07, "unenhanced_sommerfeld_coefficient_mJ_per_K2_per_mol_of_atoms": 0.17, "density_g_per_cm3": 9.06, "volume_Å3_per_atom": 25.35, "magnetic_order": "ferromagnetic", "kind_of_order_is_decided_in_this_method": false, "net_moment_μB_per_formula_unit": 7.0, "formation_energy_with_spin_orbit_eV_per_atom": -0.953, "band_gap_with_spin_orbit_eV": 0.0, "states_at_fermi_level_with_spin_orbit_per_eV_per_atom": 0.08, "dimensions_of_bonding": 3, "is_polar": true, "nearest_neighbours_Å": {"Au–Sb": 2.71, "Ca–Au": 3.17, "Eu–Au": 3.29}, "neighbours": {"Ca": "6 Au (3 at 3.17 and 3 at 3.46 Å) and 6 Sb (3 at 3.27 and 3 at 3.42 Å)", "Eu": "6 Au (3 at 3.29 and 3 at 3.57 Å) and 6 Sb (3 at 3.30 and 3 at 3.47 Å)", "Au1": "3 Sb at 2.72 Å, 3 Ca at 3.17 Å and 3 Eu at 3.57 Å [1 more Sb at 3.55 Å]", "Au2": "3 Sb at 2.71 Å, 3 Eu at 3.29 Å and 3 Ca at 3.46 Å", "Sb1": "3 Au at 2.71 Å, 3 Ca at 3.27 Å and 3 Eu at 3.47 Å", "Sb2": "3 Au at 2.72 Å, 3 Eu at 3.30 Å and 3 Ca at 3.42 Å"}, "lowest_mixture_of_other_formulas": [{"formula": "CaAuSb", "space_group": "P6_3mc", "share_of_atoms": 0.5, "formation_energy_eV_per_atom": -0.91, "structure_is_from": "OQMD"}, {"formula": "EuAuSb", "space_group": "P6_3/mmc", "share_of_atoms": 0.5, "formation_energy_eV_per_atom": -0.989, "structure_is_from": "the Materials Project"}], "energy_above_that_mixture_meV_per_atom": 1}, "structure": {"cell": {"a": 4.658, "c": 8.095}, "sites": [["Ca", "1a", 0, 0, 0], ["Eu", "1a", 0, 0, 0.4981], ["Au", "1b", "1/3", "2/3", 0.2084], ["Au", "1c", "2/3", "1/3", 0.7311], ["Sb", "1b", "1/3", "2/3", 0.7696], ["Sb", "1c", "2/3", "1/3", 0.2614]], "relaxed_in": "r²SCAN+rVV10", "before_relaxation": {"source": "a calculated one from the Open Quantum Materials Database", "space_group": "P3m1", "cell": {"a": 4.699, "c": 8.22}, "sites": [["Ca", "1a", 0, 0, 0], ["Eu", "1a", 0, 0, 0.4989], ["Au", "1b", "1/3", "2/3", 0.2303], ["Au", "1c", "2/3", "1/3", 0.749], ["Sb", "1b", "1/3", "2/3", 0.7544], ["Sb", "1c", "2/3", "1/3", 0.2568]]}}, "notes_on_the_results": {"notes": ["DFT reaches this structure both by itself and after a learned potential has taken the relaxation's first steps. No distortion of lower symmetry was looked for, except any that an order of spins or orbitals brings, so the crystal may be unstable against one.", "The formation energy is relative to fcc Ca, distorted bcc Eu (antiferromagnetic in r²SCAN+rVV10), fcc Au and rhombohedral Sb.", "The magnetic order is undecided, since the lowest states are too close to rank with confidence.", "It has no gap, as the valence and conduction bands overlap, by at least 0.47 eV. r²SCAN puts europium's filled 4f states too high, which often closes a gap, and then makes its magnetic order unreliable. In that functional the crystal's electrons nearly fill whole bands, so the real one may well be a semiconductor.", "With spin–orbit coupling it has no gap, as the valence and conduction bands, of both spins together, overlap by at least 0.20 eV. Without it there is none, as they overlap by at least 0.22 eV. The two overlaps come from different k-points, so a change in them needn't all be the coupling's.", "r²SCAN+rVV10 can choose the wrong magnetic order in a metal."], "on_the_method": {"known_error": "On compounds with a large volume per atom in our tests, it missed measured formation enthalpies by 0.06 eV per atom and volumes by 1.7% on average. Its competing phases and elements may have used any of our builds. Put on one zero, their energies agreed within 0.13 meV per atom in nine of ten, but about one magnetic run in fifty ended in another state."}}, "run_times": {"relaxation_and_ground_state": ["The learned potential PET-OMat, first guess at the structure, which DFT may not use (6 atoms): 13 s on 4 vCPUs (AMD EPYC).", "r²SCAN+rVV10 single point, 4 runs (6 atoms, spin-polarised): from 17 s (75 k-points) to 33 s (243 k-points, light settings) on 4 vCPUs (Intel Xeon), summing to 95 s.", "r²SCAN+rVV10 single point, 5 runs (spin-polarised): from 14 s to 37 s (both of those: 12 atoms, 144 k-points, light settings) on 16 vCPUs (Intel Xeon), summing to 1.9 min.", "r²SCAN+rVV10 relaxation, 2 runs (6 atoms, spin-polarised): 21 s (144 k-points, 6 steps) and 34 s (288 k-points, 5 steps) on 16 vCPUs (Intel Xeon).", "r²SCAN+rVV10 single point with band energies, 4 runs (6 atoms, 648 k-points, spin-polarised): from 19 s (bands at 15 k-points) to 84 s (bands at 629 k-points) on 16 vCPUs (Intel Xeon), summing to 3.0 min.", "r²SCAN+rVV10 single point with density of states (6 atoms, 196 k-points, 1,568-point k-mesh for the density of states, spin-polarised): 27 s on 16 vCPUs (Intel Xeon).", "r²SCAN+rVV10+SOC single point with density of states (6 atoms, 196 k-points, 1,568-point k-mesh for the density of states): 63 s on 16 vCPUs (Intel Xeon).", "r²SCAN+rVV10+SOC single point with band energies (6 atoms, 196 k-points, bands at 16 k-points): 29 s on 16 vCPUs (Intel Xeon).", "Together these used 2.2 vCPU-hours."]}}